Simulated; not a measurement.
{"formula": "Pd4Ag3Zn", "space_group": "I4/mmm", "property": "Bader charges", "method": {"name": "r²SCAN, with Bader's analysis of the density", "program": "our DFT code", "known_error": "In our tests on over 100 crystals, our DFT code's and VASP's mean charges of an element differed by 0.01 e in the median, and by about 0.3 e at most, in perchlorates, where our DFT code's match a calculation with all the electrons."}, "notes": ["A Bader charge is not an oxidation state: in a salt it's usually smaller, and in an alloy it also counts how the atoms share the space.", "Our own script averages the atoms' charges, and gives any maximum of the density on a bond between two like atoms of a non-metal or metalloid to those atoms.", "Electrons between the atoms, as in an electride, count as an atom's unless the density has a maximum there."], "caution": "The crystal's structure or ground state is in some doubt; see the notes after the results.", "structure": {"cell": {"a": 4.401, "c": 12.884}, "sites": [["Pd", "8g", 0, 0.5, 0.1183], ["Ag", "2a", 0, 0, 0], ["Ag", "4e", 0, 0, 0.2498], ["Zn", "2b", 0, 0, 0.5]], "relaxed_in": "r²SCAN", "starting_structure": "a calculated one from the Alexandria database"}, "values": {"mean_charges_e": {"Pd": -0.2, "Ag": 0.09, "Zn": 0.52}, "mean_basin_volumes_Å3": {"Pd": 16.6, "Ag": 15.5, "Zn": 11.8}}, "ground_state": {"method": "r²SCAN", "program": "our DFT code", "energy_above_hull_meV_per_atom": 35, "magnetic_order": "none"}, "notes_on_the_results": {"notes": ["The remaining notes are on the crystal's structure and ground state.", "The crystal's relaxation moved far from the starting structure."]}, "run_times": {"this_property": ["Our DFT code, r²SCAN single point with Bader charges (8 atoms, 800 k-points): 25 s on 4 vCPUs (AMD EPYC)."]}}